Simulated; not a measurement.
{"formula": "CsLuZnTeSe2", "space_group": "Cmcm", "property": "Bader charges", "method": {"name": "r²SCAN+rVV10, with Bader's analysis of the density", "program": "our DFT code", "known_error": "In our tests on over 100 crystals, our DFT code's and VASP's mean charges of an element differed by 0.01 e in the median, and by about 0.3 e at most, in perchlorates, where our DFT code's match a calculation with all the electrons."}, "notes": ["A Bader charge is not an oxidation state: in a salt it's usually smaller, and in an alloy it also counts how the atoms share the space.", "Our own script averages the atoms' charges, and gives any maximum of the density on a bond between two like atoms of a non-metal or metalloid to those atoms.", "The values leave out spin–orbit coupling.", "The remaining notes are on the crystal's structure and ground state.", "The gap in r²SCAN+rVV10 is typically 20 to 30% too narrow, by our tests.", "With spin–orbit coupling a gap in r²SCAN+rVV10 is usually too narrow, so it needn't be nearer the real one than the gap without."], "structure": {"cell": {"a": 4.143, "b": 16.52, "c": 11.152}, "sites": [["Cs", "4c", 0, 0.2378, 0.25], ["Lu", "4a", 0, 0, 0], ["Zn", "4c", 0, 0.5315, 0.25], ["Te", "4c", 0, 0.9286, 0.25], ["Se", "8f", 0, 0.3919, 0.5635]], "relaxed_in": "r²SCAN+rVV10", "starting_structure": "a calculated one from the Open Quantum Materials Database"}, "values": {"mean_charges_e": {"Cs": 0.8, "Lu": 1.9, "Zn": 0.63, "Te": -0.98, "Se": -1.18}, "mean_basin_volumes_Å3": {"Cs": 39.2, "Lu": 14.9, "Zn": 14.7, "Te": 41.8, "Se": 38.8}}, "ground_state": {"method": "r²SCAN+rVV10", "program": "our DFT code", "energy_above_hull_meV_per_atom": 27, "magnetic_order": "none"}, "run_times": {"this_property": ["Our DFT code, r²SCAN+rVV10 single point with Bader charges (12 atoms, 120 k-points): 71 s on 4 vCPUs (Intel Xeon)."]}}